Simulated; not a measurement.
{"material": "amorphous Si₆₂Al₂₀La₁₈ oxide", "family": "silicate glasses and oxynitrides", "design": {"base": "Si", "second": "Al", "second_percent": 20, "third": "La", "third_percent": 18, "fourth": null, "fourth_percent": 0, "nitrogen": 0}, "nominal_atomic_percent": {"Al": 7.12, "La": 6.41, "O": 64.41, "Si": 22.06}, "method": "One cell of this glass, which learned potentials quenched from the melt and DFT then relaxed. One cell's values scatter about the glass's. Springs kept the hot anions from pairing. So fast a quench leaves more disorder than a real glass has, and the composition may really crystallise or unmix. VASP then calculated the cells in r²SCAN+rVV10 at one k-point, without spin. A cell counts as relaxed if no force is over 0.15 eV/Å. A learned potential proposes how the ions follow a strain or a field, and directions in which it slides are pinned. That can leave one cell's modulus a fifth too high. The moduli are Voigt's averages, an upper bound. Neighbours are counted within 1.32 times the cation's usual distance to its three nearest anions, and their means are over the cations. The mean bond length averages each kind of bond's median. The formation energy is from the elements' crystals and molecules, whose runs had their own cutoff and k-meshes, with no correction. The electrons' responses are plain r²SCAN's. The spectrum is of independent electrons on a finer mesh, with the empty bands raised by HSE06's shift. Tauc's line is fitted where α is 30,000 to 200,000 per cm, and no gap is given where it ends well below the cells' lowest transitions. The index is at 633 nm, from ε∞ in a finite field, with that spectrum's dispersion.", "check_against_measurements": {"summary": "Against measurements on dense films and bulk glasses of oxides and oxynitrides, this method's mean error, and its root-mean-square error in a change, were: density 1% low and 5% (45 cases); Young's modulus 18% low and 21% (29 cases); index 1% high and 3% (34 cases); dielectric constant κ 3% low and 37% (76 cases); Tauc gap 13% low and 23% (31 cases, and 1 with no value). Over amorphous materials of all sorts, they were 1% high and 2% for 50 bond lengths, and 1% high and 13% for 53 coordination numbers. No formation energy or thermal conductivity was compared.", "properties": {"density": {"bar": "met", "least_change_taken_as_resolved": "12%"}, "Young's modulus": {"bar": "missed, with an error in a change of 21% (23% among films), against a bar of 11% and 64% for predicting no change", "least_change_taken_as_resolved": "26%"}, "refractive index": {"bar": "missed, with an error in a change of 4.1% among films, against a bar of 3.5% and 19% for predicting no change", "least_change_taken_as_resolved": "7%"}, "dielectric constant κ": {"bar": "missed, with an error in a change of 37% (45% among films), against a bar of 15% and 90% for predicting no change", "least_change_taken_as_resolved": "45%"}, "Tauc gap": {"bar": "missed, with an error in a change of 23%, against a bar of 9% and 39% for predicting no change", "least_change_taken_as_resolved": "26%"}, "mean bond length": {"bar": "missed, with an error in a change of 2.7% among films, against a bar of 2% and 22% for predicting no change", "least_change_taken_as_resolved": "4%"}, "mean coordination number": {"bar": "missed, with an error in a change of 13% (15% among films), against a bar of 10% and 69% for predicting no change", "least_change_taken_as_resolved": "17%"}}}, "atoms_in_the_cell": {"Al": 7, "La": 7, "O": 67, "Si": 23}, "density_g_per_cm3": 3.341, "youngs_modulus_gpa": 84.575, "mean_coordination": 4.703, "mean_bond_length_angstrom": 1.927, "formation_energy_ev_per_atom": -3.17, "bulk_modulus_gpa": 56.151, "shear_modulus_gpa": 33.858, "failures": [], "structure_from_the_learned_potential": {"cubic_cell_side_angstrom": 11.281, "positions_angstrom": {"Al": [[1.854, 7.609, 10.749], [7.945, 4.969, 10.391], [6.483, 3.34, 4.763], [9.904, 0.228, 7.931], [5.944, 1.026, 8.521], [8.772, 3.556, 6.311], [7.862, 9.724, 7.804]], "La": [[5.35, 10.125, 5.693], [8.1, 10.216, 2.332], [4.499, 4.45, 10.019], [10.993, 7.821, 7.762], [3.314, 6.798, 7.316], [0.043, 4.525, 9.557], [5.125, 8.831, 9.59]], "O": [[9.063, 6.97, 6.936], [8.972, 3.531, 10.367], [9.305, 3.204, 7.887], [9.818, 0.353, 4.68], [7.668, 6.837, 11.055], [6.347, 6.585, 6.864], [9.816, 8.385, 10.267], [10.009, 4.323, 5.437], [1.312, 4.484, 4.953], [9.216, 6.025, 9.457], [7.792, 6.59, 4.693], [5.222, 7.222, 0.696], [0.427, 6.34, 2.582], [8.0, 2.32, 5.167], [9.927, 10.142, 0.985], [4.431, 8.752, 7.382], [0.859, 8.664, 3.778], [6.876, 9.19, 0.53], [7.553, 8.301, 8.931], [5.351, 2.686, 0.912], [4.853, 3.118, 5.288], [7.098, 4.238, 6.31], [9.66, 7.878, 3.341], [3.82, 7.138, 2.947], [5.369, 1.085, 6.84], [7.378, 7.267, 2.311], [0.678, 8.431, 0.457], [4.565, 0.156, 0.811], [10.903, 5.034, 0.423], [7.372, 8.878, 6.261], [6.773, 4.942, 9.011], [7.093, 0.753, 1.546], [8.335, 0.336, 6.9], [2.665, 2.88, 3.38], [9.296, 5.388, 2.63], [3.224, 9.231, 4.523], [2.026, 11.176, 0.261], [4.209, 6.687, 9.337], [0.223, 10.229, 9.929], [0.567, 1.97, 4.567], [9.631, 9.783, 7.917], [0.449, 5.408, 7.281], [0.19, 3.742, 2.659], [11.103, 0.934, 6.912], [3.523, 0.925, 5.088], [2.337, 3.194, 9.591], [4.503, 1.725, 9.33], [6.424, 10.603, 8.493], [6.786, 4.655, 0.443], [2.661, 9.157, 9.986], [1.579, 8.472, 6.416], [9.586, 1.108, 9.377], [2.635, 0.378, 2.694], [1.072, 10.77, 5.154], [7.126, 2.141, 9.039], [4.985, 1.42, 3.064], [2.777, 6.474, 0.463], [5.49, 9.26, 3.441], [4.694, 4.669, 7.604], [3.334, 9.345, 1.779], [2.229, 0.429, 9.0], [4.511, 4.924, 1.649], [6.536, 3.915, 3.12], [1.192, 6.761, 9.367], [3.005, 2.269, 7.236], [7.244, 11.154, 4.488], [11.151, 6.677, 5.126]], "Si": [[8.534, 6.673, 3.269], [8.691, 2.429, 9.212], [2.951, 1.896, 8.838], [0.05, 5.162, 5.752], [8.33, 0.676, 5.31], [3.993, 6.45, 1.486], [8.589, 7.475, 9.838], [1.16, 3.286, 3.867], [11.199, 7.393, 3.671], [1.804, 10.562, 10.063], [10.776, 9.361, 11.187], [10.828, 5.09, 1.995], [0.019, 0.689, 5.35], [5.59, 1.201, 1.544], [3.441, 1.474, 3.555], [6.244, 5.079, 7.479], [7.703, 7.267, 6.195], [4.017, 8.749, 3.138], [1.658, 9.289, 5.043], [6.766, 7.658, 0.885], [4.183, 1.974, 6.181], [5.916, 4.05, 1.646], [3.133, 10.895, 1.368]]}}, "structure_relaxed_by_dft": {"cubic_cell_side_angstrom": 11.269, "positions_angstrom": {"Al": [[1.876, 7.598, 10.729], [7.943, 4.961, 10.39], [6.491, 3.344, 4.773], [9.91, 0.21, 7.942], [5.939, 1.03, 8.505], [8.767, 3.555, 6.328], [7.856, 9.723, 7.773]], "La": [[5.332, 10.116, 5.695], [8.079, 10.216, 2.31], [4.499, 4.447, 10.048], [10.986, 7.816, 7.742], [3.262, 6.769, 7.36], [0.035, 4.527, 9.543], [5.142, 8.815, 9.569]], "O": [[9.048, 6.947, 6.93], [8.964, 3.52, 10.377], [9.314, 3.191, 7.9], [9.819, 0.363, 4.692], [7.652, 6.825, 11.024], [6.336, 6.572, 6.864], [9.804, 8.364, 10.244], [9.997, 4.321, 5.443], [1.312, 4.493, 4.931], [9.209, 6.007, 9.438], [7.764, 6.576, 4.684], [5.213, 7.208, 0.709], [0.428, 6.331, 2.58], [7.996, 2.318, 5.188], [9.923, 10.114, 0.98], [4.427, 8.712, 7.364], [0.869, 8.661, 3.765], [6.863, 9.176, 0.501], [7.546, 8.298, 8.902], [5.339, 2.694, 0.903], [4.854, 3.133, 5.277], [7.09, 4.223, 6.333], [9.645, 7.877, 3.346], [3.818, 7.133, 2.958], [5.367, 1.1, 6.828], [7.376, 7.267, 2.298], [0.682, 8.405, 0.436], [4.523, 0.17, 0.784], [10.885, 5.044, 0.416], [7.362, 8.865, 6.24], [6.765, 4.938, 9.017], [7.067, 0.75, 1.515], [8.333, 0.317, 6.906], [2.664, 2.886, 3.356], [9.282, 5.384, 2.626], [3.232, 9.24, 4.507], [1.984, 11.162, 0.259], [4.204, 6.679, 9.365], [0.217, 10.204, 9.89], [0.584, 1.981, 4.58], [9.627, 9.756, 7.898], [0.473, 5.403, 7.27], [0.177, 3.732, 2.652], [11.102, 0.931, 6.926], [3.512, 0.939, 5.084], [2.333, 3.206, 9.583], [4.5, 1.726, 9.315], [6.409, 10.59, 8.46], [6.786, 4.66, 0.456], [2.672, 9.154, 9.978], [1.584, 8.464, 6.404], [9.573, 1.083, 9.389], [2.612, 0.37, 2.696], [1.083, 10.767, 5.156], [7.125, 2.131, 9.036], [4.968, 1.409, 3.045], [2.768, 6.461, 0.477], [5.5, 9.255, 3.426], [4.673, 4.662, 7.619], [3.329, 9.332, 1.765], [2.221, 0.436, 8.984], [4.511, 4.915, 1.663], [6.548, 3.907, 3.128], [1.233, 6.758, 9.327], [2.997, 2.28, 7.226], [7.243, 11.142, 4.485], [11.14, 6.683, 5.126]], "Si": [[8.52, 6.667, 3.266], [8.689, 2.414, 9.223], [2.948, 1.904, 8.826], [0.054, 5.165, 5.74], [8.326, 0.676, 5.314], [3.985, 6.437, 1.499], [8.575, 7.459, 9.806], [1.161, 3.287, 3.852], [11.189, 7.393, 3.662], [1.797, 10.551, 10.042], [10.764, 9.336, 11.162], [10.812, 5.084, 1.991], [0.034, 0.699, 5.358], [5.564, 1.199, 1.521], [3.426, 1.471, 3.545], [6.225, 5.071, 7.488], [7.687, 7.252, 6.188], [4.023, 8.748, 3.125], [1.666, 9.289, 5.03], [6.758, 7.645, 0.873], [4.178, 1.991, 6.171], [5.92, 4.045, 1.656], [3.1, 10.885, 1.361]]}}, "run_times": ["melt and quench on the learned potential PET-MAD-S 1.6 (with VASP's single points, to correct its pressure), 6 runs (101 to 104 atoms): 6,516 to 7,006 s each on 4 vCPUs (AMD EPYC).", "r²SCAN+rVV10 relaxation in VASP, 6 runs (101 to 104 atoms): 423 to 1,657 s each on 16 vCPUs (AMD EPYC).", "r²SCAN response to a field in VASP, 4 runs (101 to 104 atoms): 1,381 to 2,309 s each on 16 vCPUs (AMD EPYC, Intel Xeon).", "r²SCAN+rVV10 force constants in VASP, 4 runs (101 to 104 atoms): 502 to 904 s each on 16 vCPUs (AMD EPYC, Intel Xeon).", "r²SCAN+rVV10 elastic constants in VASP, 5 runs (101 to 104 atoms): 1,142 to 3,051 s each on 16 vCPUs (AMD EPYC, Intel Xeon).", "HSE06 levels in VASP, 4 runs (101 to 104 atoms): 128 to 234 s each on 16 vCPUs (Intel Xeon).", "r²SCAN optical spectrum in VASP, 4 runs (101 to 104 atoms): 752 to 837 s each on 16 vCPUs (AMD EPYC, Intel Xeon).", "r²SCAN+rVV10 elastic constants in VASP, with no result: 2,755 s on 16 vCPUs (AMD EPYC)."]}